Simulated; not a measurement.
{"formula": "Zn3V4(PO4)6", "space_group": "P-1", "property": "electronic permittivity and Born charges", "method": {"name": "HSE06 perturbation theory, with the ions held, on the structure from r²SCAN+U (U = 1 eV on V), in its magnetic order", "program": "dft", "known_error": "In our tests of HSE06 on 15 magnetic insulators, beside four in which it gave no value or didn't finish, the electronic permittivity was typically 6% from the measured one, and no crystal's mean error was much over 10%, except in two compounds of Eu, whose values were 20 and 51% too high."}, "notes": ["The indices and the reflectance, at normal incidence, hold well below the gap and above the vibrations, and the polarisability is by Clausius and Mossotti's relation. A single permittivity is a mean over directions, and the single index and the reflectance follow from the mean electronic permittivity. The principal indices are listed lowest first, and the birefringence is their spread.", "Tensors have x along a and y in the plane of a and b, and a Born tensor is that of the atom at its site's listed position, with a row for each direction of the field. An element's sites are numbered in the structure's order.", "The structure's stability wasn't tested in HSE06.", "The remaining notes are on the crystal's structure and ground state.", "In our tests on oxides, the gap in r²SCAN with a U missed measured ones by 0.5 eV on average, and was about as often too wide as too narrow.", "r²SCAN+U can choose the wrong magnetic order, or give one to a crystal that really has none."], "structure": {"cell": {"a": 6.366, "b": 7.861, "c": 9.366, "alpha": 105.64, "beta": 108.58, "gamma": 101.09}, "sites": [["Zn", "1a", 0, 0, 0], ["Zn", "2i", 0.2831, 0.8129, 0.293], ["V", "2i", 0.0444, 0.7148, 0.5223], ["V", "2i", 0.3894, 0.4618, 0.1143], ["P", "2i", 0.0867, 0.5917, 0.8337], ["P", "2i", 0.2277, 0.1437, 0.7683], ["P", "2i", 0.3964, 0.2305, 0.3676], ["O", "2i", 0.0164, 0.1795, 0.6571], ["O", "2i", 0.0628, 0.5416, 0.6548], ["O", "2i", 0.1035, 0.7885, 0.9129], ["O", "2i", 0.1238, 0.5407, 0.1626], ["O", "2i", 0.2151, 0.9428, 0.708], ["O", "2i", 0.2286, 0.201, 0.9409], ["O", "2i", 0.2454, 0.2789, 0.4602], ["O", "2i", 0.2754, 0.0343, 0.2374], ["O", "2i", 0.3075, 0.5427, 0.9197], ["O", "2i", 0.3688, 0.762, 0.5059], ["O", "2i", 0.449, 0.3642, 0.2833], ["O", "2i", 0.4558, 0.2645, 0.7705]], "relaxed_in": "r²SCAN+U (U = 1 eV on V)", "starting_structure": "a measured one from the Crystallography Open Database"}, "values": {"electronic_permittivity": 3.28, "refractive_index": 1.81, "principal_refractive_indices": [1.783, 1.817, 1.829], "birefringence": 0.046, "reflectance_below_the_gap": 0.083, "electronic_polarisability_Å3_per_formula_unit": 42.0, "electronic_permittivity_tensor": [[3.26, 0.02, -0.08], [0.02, 3.32, -0.01], [-0.08, -0.01, 3.25]], "born_charges_e": [{"site": "Zn1", "mean": 2.6, "tensor": [[2.25, -0.02, -0.11], [-0.12, 2.94, 0.14], [-0.19, -0.02, 2.61]]}, {"site": "Zn2", "mean": 2.36, "tensor": [[2.53, -0.13, -0.16], [-0.1, 2.52, -0.05], [-0.17, -0.1, 2.04]]}, {"site": "V1", "mean": 3.81, "tensor": [[4.13, -0.01, -0.29], [0.1, 3.67, 0.53], [-0.23, 0.3, 3.63]]}, {"site": "V2", "mean": 3.67, "tensor": [[3.2, 0.22, -0.14], [0.2, 3.85, -0.51], [-0.18, -0.09, 3.96]]}, {"site": "P1", "mean": 3.96, "tensor": [[4.18, -0.22, 0.04], [-0.29, 3.47, -0.28], [0.07, -0.21, 4.21]]}, {"site": "P2", "mean": 4.06, "tensor": [[3.76, 0.26, 0.05], [0.01, 4.35, 0.34], [0.12, 0.61, 4.08]]}, {"site": "P3", "mean": 4.23, "tensor": [[4.64, 0.05, -0.01], [0.18, 4.12, -0.2], [-0.13, -0.58, 3.92]]}, {"site": "O1", "mean": -1.89, "tensor": [[-1.95, 0.33, -0.41], [0.35, -1.68, 0.57], [-0.52, 0.66, -2.02]]}, {"site": "O2", "mean": -2.05, "tensor": [[-1.16, 0.17, 0.4], [0.02, -1.92, 0.23], [0.49, -0.01, -3.06]]}, {"site": "O3", "mean": -1.67, "tensor": [[-1.42, 0.55, 0.28], [0.5, -2.09, -0.46], [0.27, -0.48, -1.49]]}, {"site": "O4", "mean": -1.84, "tensor": [[-2.59, -0.52, 0.18], [-0.4, -1.68, -0.12], [0.19, -0.16, -1.25]]}, {"site": "O5", "mean": -1.93, "tensor": [[-1.14, 0.14, 0.07], [0.2, -2.84, -1.24], [0.12, -1.21, -1.83]]}, {"site": "O6", "mean": -1.95, "tensor": [[-1.33, -0.29, 0.47], [-0.25, -1.78, -0.39], [0.51, -0.42, -2.74]]}, {"site": "O7", "mean": -2.03, "tensor": [[-3.66, 0.01, 0.83], [-0.04, -1.09, 0.01], [0.75, -0.01, -1.35]]}, {"site": "O8", "mean": -1.84, "tensor": [[-1.34, 0.03, -0.21], [0.01, -2.38, -0.5], [-0.19, -0.21, -1.8]]}, {"site": "O9", "mean": -2.03, "tensor": [[-2.6, 0.54, -0.54], [0.47, -1.54, 0.67], [-0.56, 0.69, -1.96]]}, {"site": "O10", "mean": -2.04, "tensor": [[-2.84, 0.04, -0.72], [0.19, -1.28, 0.31], [-0.6, 0.4, -2.0]]}, {"site": "O11", "mean": -2.1, "tensor": [[-1.2, -0.38, 0.19], [-0.38, -2.85, 1.47], [0.2, 1.47, -2.25]]}, {"site": "O12", "mean": -2.02, "tensor": [[-2.33, -0.79, 0.01], [-0.72, -2.33, -0.45], [-0.05, -0.66, -1.4]]}]}, "ground_state": {"method": "r²SCAN+U", "program": "dft", "energy_above_hull_meV_per_atom": 0, "magnetic_order": "antiferromagnetic"}, "run_times": {"this_property": ["HSE06 single point (74 atoms, 6 k-points, spin-polarised): 56 min on 16 vCPUs (Intel Xeon).", "HSE06 DFPT permittivity and Born charges with their ground state (74 atoms, 6 k-points, further k-points of its own for the field's response, spin-polarised): 31 min on 32 vCPUs (Intel Xeon).", "Together these used 31 vCPU-hours."]}}